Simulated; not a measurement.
{"formula": "RbK(BH4)2", "space_group": "R-3m", "property": "phonon spectrum", "method": {"name": "harmonic phonons by finite displacements in r²SCAN", "program": "The DFT code for the forces and phonopy 4.13 for the interpolation, with our own scripts for the force constants and sums", "known_error": "In our tests of r²SCAN on insulators without moments, the highest optical frequency at Γ, without any longitudinal shift, was typically 1.3% from the measured one (91 crystals) and the entropy at 298 K 1.2% (62), with nine in ten within about 6 and 4%, but one soft polar mode was 30% too low."}, "notes": ["The force constants are from frozen waves at 8 distinct wavevectors, on a superlattice that is at least 18 Å across.", "The LO–TO splitting is from Born charges and ε∞ found by perturbation theory with r²SCAN.", "The optical frequencies at Γ are without the shift of the longitudinal modes.", "The sums over the modes are given whether or not the crystal survives to each temperature, and leave out anharmonicity and thermal expansion.", "An instability between the calculated wavevectors could be missed, as could a weak one to a uniform strain.", "The Debye temperature is that of a Debye spectrum with the same mean frequency, and can lie far from the usual one, which rests on the sound waves.", "The dispersion's lines are in the reciprocal axes of the conventional cell, and run from Γ up to the wave that doubles the primitive cell. A point with * is interpolated, which is least sure for the lowest branches, and can make a real mode imaginary. At ζ = 0 the longitudinal modes have their shift for that direction.", "Wavevectors q are in the reciprocal axes of the conventional cell.", "The remaining notes are on the crystal's structure and ground state.", "The gap in r²SCAN is typically 20 to 30% too narrow, by our tests."], "values": {"has_imaginary_modes": false, "highest_frequency_cm-1": 2398, "optical_frequencies_at_gamma_cm-1": [84, 84, 116, 177, 177, 179, 179, 190, 218, 334, 336, 336, 336, 370, 370, 1122, 1122, 1124, 1124, 1135, 1140, 1255, 1255, 1256, 1256, 2343, 2346, 2362, 2362, 2367, 2368, 2368, 2396], "highest_longitudinal_frequency_at_gamma_cm-1": 2398, "frequencies_at_zone_boundary_cm-1": {"q = (0, 0, 3/2)": [50, 50, 62, 66, 66, 91, 175, 175, 183, 183, 228, 246, 334, 337, 345, 345, 362, 362, 1123, 1123, 1123, 1123, 1140, 1143, 1255, 1255, 1256, 1256, 2344, 2345, 2363, 2363, 2368, 2368, 2396, 2398], "q = (0, 1/2, 1)": [51, 59, 71, 86, 107, 124, 169, 172, 182, 192, 206, 227, 337, 352, 358, 360, 366, 371, 1121, 1122, 1126, 1129, 1134, 1135, 1254, 1255, 1255, 1255, 2343, 2344, 2364, 2368, 2369, 2371, 2391, 2398], "q = (1/2, 0, 1/2)": [58, 65, 82, 85, 102, 115, 171, 180, 186, 192, 212, 217, 342, 352, 360, 362, 363, 366, 1121, 1122, 1127, 1128, 1134, 1135, 1255, 1255, 1255, 1255, 2344, 2344, 2364, 2368, 2369, 2375, 2393, 2393]}, "dispersion_cm-1": {"(ζ, 0, 0)": {"ζ = 0": [0, 0, 0, 84, 84, 116, 177, 179, 179, 190, 218, 245, 334, 336, 337, 337, 370, 370, 1122, 1124, 1124, 1130, 1135, 1140, 1255, 1255, 1256, 1256, 2343, 2346, 2362, 2367, 2368, 2368, 2395, 2396], "ζ = 3/4": [39, 43, 61, 84, 101, 110, 171, 182, 189, 194, 216, 220, 342, 345, 347, 350, 362, 368, 1122, 1123, 1125, 1126, 1137, 1138, 1255, 1255, 1255, 1256, 2344, 2345, 2363, 2363, 2368, 2382, 2387, 2396], "ζ = 3/2": [51, 59, 71, 86, 107, 124, 169, 172, 182, 192, 206, 227, 337, 352, 358, 360, 366, 371, 1121, 1122, 1126, 1129, 1134, 1135, 1254, 1255, 1255, 1255, 2343, 2344, 2364, 2368, 2369, 2371, 2391, 2398]}, "(ζ, ζ, 0)": {"ζ = 0": [0, 0, 0, 84, 84, 116, 177, 179, 179, 190, 218, 245, 334, 336, 337, 337, 370, 370, 1122, 1124, 1124, 1130, 1135, 1140, 1255, 1255, 1256, 1256, 2343, 2346, 2362, 2367, 2368, 2368, 2395, 2396], "ζ = 1/3*": [62, 69, 71, 100, 108, 109, 175, 178, 185, 202, 210, 210, 351, 355, 357, 358, 363, 369, 1120, 1122, 1127, 1129, 1134, 1134, 1254, 1255, 1255, 1256, 2344, 2344, 2364, 2368, 2372, 2376, 2389, 2394], "ζ = 1/2": [51, 59, 71, 86, 107, 124, 169, 172, 182, 192, 206, 227, 337, 352, 358, 360, 366, 371, 1121, 1122, 1126, 1129, 1134, 1135, 1254, 1255, 1255, 1255, 2343, 2344, 2364, 2368, 2369, 2371, 2391, 2398]}, "(0, 0, ζ)": {"ζ = 0": [0, 0, 0, 84, 84, 120, 177, 177, 179, 179, 218, 251, 334, 336, 336, 337, 370, 370, 1122, 1122, 1124, 1124, 1140, 1143, 1255, 1255, 1256, 1256, 2343, 2346, 2362, 2362, 2368, 2368, 2396, 2398], "ζ = 3/4*": [30, 30, 38, 78, 78, 108, 176, 176, 181, 181, 223, 249, 334, 337, 340, 340, 367, 367, 1122, 1122, 1124, 1124, 1140, 1143, 1255, 1255, 1256, 1256, 2344, 2346, 2362, 2362, 2368, 2368, 2396, 2398], "ζ = 3/2": [50, 50, 62, 66, 66, 91, 175, 175, 183, 183, 228, 246, 334, 337, 345, 345, 362, 362, 1123, 1123, 1123, 1123, 1140, 1143, 1255, 1255, 1256, 1256, 2344, 2345, 2363, 2363, 2368, 2368, 2396, 2398]}}, "density_of_states": {"bin_width_cm-1": 200, "percent_of_modes": [28, 22, 0, 0, 0, 17, 11, 0, 0, 0, 0, 22]}, "mean_frequency_cm-1": 958, "mean_frequency_by_element_cm-1": {"Rb": 70, "K": 107, "B": 540, "H": 1280}, "debye_temperature_of_the_mean_frequency_K": 1839, "widest_gap_cm-1": 1087, "branch_groups": [{"branches": 6, "range_cm-1": [0, 124], "kinetic_energy_percent": {"Rb": 48, "K": 44}}, {"branches": 6, "range_cm-1": [169, 251], "kinetic_energy_percent": {"B": 69, "H": 24}}, {"branches": 6, "range_cm-1": [334, 371], "kinetic_energy_percent": {"H": 99}}, {"branches": 6, "range_cm-1": [1120, 1143], "kinetic_energy_percent": {"H": 85, "B": 15}}, {"branches": 4, "range_cm-1": [1254, 1256], "kinetic_energy_percent": {"H": 100}}, {"branches": 2, "range_cm-1": [2343, 2346], "kinetic_energy_percent": {"H": 100}}, {"branches": 6, "range_cm-1": [2361, 2398], "kinetic_energy_percent": {"H": 91}}], "zero_point_energy_meV_per_atom": 178.3, "vibrational_free_energy_meV_per_atom": {"50 K": 178, "100 K": 176, "200 K": 167, "298 K": 154, "600 K": 88, "1000 K": -37}, "vibrational_entropy_J_per_K_mol_atoms": {"50 K": 1.9, "100 K": 5.3, "200 K": 11.2, "298 K": 15.6, "600 K": 25.5, "1000 K": 34.8}, "isochoric_heat_capacity_J_per_K_mol_atoms": {"50 K": 3.3, "100 K": 6.6, "200 K": 10.2, "298 K": 12.0, "600 K": 16.5, "1000 K": 20.1}, "isochoric_specific_heat_at_298_K_J_per_g_K": 0.936, "mean_on_site_force_constant_N_per_m": {"Rb": 31, "K": 31, "B": 485, "H": 137}, "rms_displacement_along_one_axis_at_298_K_Å": {"Rb": 0.162, "K": 0.162, "B": 0.16, "H": 0.222}, "rms_displacement_along_one_axis_at_0_K_Å": {"Rb": 0.057, "K": 0.068, "B": 0.085, "H": 0.161}, "rms_displacement_by_axis_at_298_K_Å": {"Rb": {"c": 0.169, "perpendicular to c": 0.159}, "K": {"c": 0.159, "perpendicular to c": 0.164}, "B": {"c": 0.166, "perpendicular to c": 0.157}, "H": {"c": 0.226, "perpendicular to c": 0.22}}}, "structure": {"cell": {"a": 4.841, "c": 22.792}, "sites": [["Rb", "3a", 0, 0, 0], ["K", "3b", 0, 0, 0.5], ["B", "6c", 0, 0, 0.2447], ["H", "6c", 0, 0, 0.1909], ["H", "18h", 0.1375, 0.8625, 0.2628]], "relaxed_in": "r²SCAN", "starting_structure": "a calculated one, made by putting other elements into a structure from the Materials Project or the Crystallography Open Database and relaxing it with the learned potential PET-OMat"}, "ground_state": {"method": "r²SCAN", "program": "dft", "energy_above_hull_meV_per_atom": 1, "magnetic_order": "none"}, "notes_on_the_results": {"notes": ["The zone's boundary is listed only where a wave doubles the cell. The softest mode there has 93% of its kinetic energy on Rb, and moves the atoms mostly perpendicular to c. Rb moves furthest."]}, "run_times": {"this_property": ["r²SCAN single point, 13 runs (12 atoms, 128 k-points): 8 to 22 s each on 4 vCPUs (Intel Xeon), summing to 4.2 min.", "r²SCAN single point, 70 runs: from 5 s (24 atoms, 64 k-points) to 29 s (48 atoms, 32 k-points) on 16 vCPUs, summing to 17 min.", "r²SCAN DFPT permittivity and Born charges with their ground state (12 atoms, 64 k-points, further k-points of its own for the field's response): 5 s on 16 vCPUs (Intel Xeon).", "phonopy, phonon spectrum and thermal properties from given force constants (12 atoms): 4 s on 4 vCPUs (AMD EPYC).", "phonopy, phonon density of states from given force constants (12 atoms): 2 s on 4 vCPUs (AMD EPYC).", "phonopy, phonon dispersion from given force constants (12 atoms): 3 s on 4 vCPUs (AMD EPYC).", "Together these used 5.0 vCPU-hours."]}}